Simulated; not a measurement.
{"formula": "TaV3Mn4", "space_group": "Pmmm", "property": "orbital make-up of the electronic states", "method": {"name": "r²SCAN, with Löwdin's projections of the states", "program": "our DFT code", "known_error": "In our tests on 61 crystals, our DFT code and VASP agreed within 0.05 eV on a centre and 1 point on a share nine times in ten, but another choice of orbitals often changes a share by 10 to 60% of itself, and typically moves a centre by 0.1 eV, or by 0.3 for an early metal's d and 0.7 for a metal's p."}, "notes": ["Our DFT code projects the states on free atoms' orbitals, made orthogonal by Löwdin's method, and our own script averages over energy, so counts and shares are approximate.", "A shell's centre is the mean energy of the middle 80% of its filled states, over all its element's atoms, and its marks are the means around their 10% and 90% points. Its count includes its share of the bonds, so a formally empty shell has one too.", "Energies are from the Fermi level, and states are counted down to −12 eV, or −17 for Ta 5d and V 3d. A shell may have gaps between its marks, so its centre is a mean and needn't be a level. Weight in a distant band can pull a mark far out, and the centre too.", "Densities of states are of both spins, and are converged to about 5%, except beside narrow peaks and in dips. Those at the Fermi level are averaged over about 0.1 eV, so beside a steep edge they take in its tail.", "The rest of the states lies in shells that aren't named, such as most elements' outer s, or in no orbital, as between the atoms. Most metals' empty p shells aren't projected on, so their neighbours' counts and shares take in part of that weight.", "These states are calculated without spin–orbit coupling, which would split Ta 5d.", "The remaining notes are on the crystal's structure and ground state.", "r²SCAN can give a metal moments that are too large, or that the real one lacks, and can choose the wrong order.", "r²SCAN's large moments on V made several metals' volumes over 5% too large in our tests."], "structure": {"cell": {"a": 3, "b": 4.239, "c": 8.547}, "sites": [["Ta", "1a", 0, 0, 0], ["V", "1c", 0, 0, 0.5], ["V", "2r", 0, 0.5, 0.2515], ["Mn", "1f", 0.5, 0.5, 0], ["Mn", "1h", 0.5, 0.5, 0.5], ["Mn", "2s", 0.5, 0, 0.2583]], "relaxed_in": "r²SCAN", "starting_structure": "a calculated one from the Alexandria database"}, "values": {"filled_shells": {"Ta 5d": {"electrons_per_atom": 4.1, "centre_eV": -2.75, "lower_mark_eV": -4.4, "upper_mark_eV": -0.8}, "V 3d": {"electrons_per_atom": 3.9, "centre_eV": -2.02, "lower_mark_eV": -3.7, "upper_mark_eV": -0.7}, "Mn 3d": {"electrons_per_atom": 5.8, "centre_eV": -2.42, "lower_mark_eV": -3.8, "upper_mark_eV": -1.0}}, "states_at_the_fermi_level_per_eV_per_atom": 0.58, "mean_states_per_eV_per_atom_in_ranges_from_the_fermi_level": {"−1.5 to 0 eV": 0.95, "−0.3 to 0 eV": 0.51, "0 to 0.3 eV": 0.6, "0 to 1.5 eV": 0.91}, "shares_at_the_fermi_level_percent": {"Mn 3d": 43, "V 3d": 26, "Ta 5d": 12, "the rest": 19}, "states_at_the_fermi_level_per_eV_per_atom_of_its_element": {"Ta 5d": 0.55, "V 3d": 0.4, "Mn 3d": 0.49}}, "ground_state": {"method": "r²SCAN", "program": "our DFT code", "energy_above_hull_meV_per_atom": 57, "magnetic_order": "ferrimagnetic"}, "notes_on_the_results": {"notes": ["Within 1.5 eV of the Fermi level the density of states, per eV and atom and averaged over about 0.1 eV, is highest (1.82) at the upper end of that range. Within 1.5 eV of the Fermi level it is lowest (0.47) at −0.25 eV."]}, "run_times": {"this_property": ["Our DFT code, r²SCAN single point with density of states (8 atoms, 432 k-points, 2,816-point k-mesh for the density of states, spin-polarised): 43 s on 16 vCPUs (AMD EPYC)."]}}